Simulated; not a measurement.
{"series": "Ir(acac)(CO)2* + O* → Ir(CH3C(O)CC(CH3)O)(CO)2* + OH* (acac is acetylacetonate, C5H7O2), on the clean faces of conductors", "what_changes": "the face", "about": "These values are gathered from the members' own records, and the series may have further members that aren't given here. A pair of members is compared in the methods that have both. The methods disagree on it if two put it in opposite orders, each by more than any stated margin, and it's otherwise too close to tell if one is within that margin. Signs are counted likewise. A percentage is null where the mean size is within the margin. Agreement between methods doesn't show that they're right.", "quantities": [{"quantity": "the reaction's energy, in eV", "methods_and_checks": ["Plane-wave PAW DFT. rev-vdW-DF2 made the structures and vibrations, from starts that learned potentials proposed, and r²SCAN+rVV10, optB88-vdW and RPBE are single points on those structures. optB88-vdW is close kin to rev-vdW-DF2, so their agreement shows little, and RPBE has no dispersion, so it binds large fragments too weakly. A star marks what is adsorbed. Each fragment is alone in its cell on a clean face, where a film that grows is crowded and rough. Energies are electronic, with no zero-point energy unless they say so. Against 9 binding energies of H, O and small molecules on Ru, Rh and Ir, derived from measurements, the mean absolute error was 0.33 eV (29% of the mean size) in rev-vdW-DF2, 0.49 (43%) in r²SCAN+rVV10, 0.33 (29%) in optB88-vdW and 0.29 (25%) in RPBE. In rev-vdW-DF2, all of them were too strong. RPBE's error is mostly that of NH₃ and two alkanes, which it binds too weakly or not at all. In rev-vdW-DF2, 7 differences between them of over 0.2 eV (0.61 on average) were 25% off, and 100% had the right sign. So rev-vdW-DF2 missed our pass mark (0.2 eV and 25%, with differences under 50% off and 85% right in sign). Trends between faces are barely tested. No measured case had a halogen, a precursor or a large ligand, or was on Mo or a compound. In all 26 whole reactions that were checked against tabulated enthalpies (of metal halides, carbonyls and RuO₄), all four methods put the way from the gaseous precursor to the film too far uphill, by a mean 1.6 to 1.9 eV a molecule (47% to 57% of the mean size). Their spread doesn't show this error, and how it's shared among the steps is unknown."], "members": [{"member": "Ir(111)", "rev-vdW-DF2": 0.04, "r²SCAN+rVV10": -0.02, "optB88-vdW": 0.22, "RPBE": 0.51}, {"member": "Ir(211)", "rev-vdW-DF2": -0.17, "r²SCAN+rVV10": -0.16, "optB88-vdW": -0.12, "RPBE": -0.3}], "agreement": {"margin": 0.05, "all methods but RPBE": {"on_each_member's_sign": {"agree": 1, "disagree": 0, "too_close_to_tell": 1}, "on_each_pair's_order": {"agree": 1, "disagree": 0}}, "all methods": {"on_each_member's_sign": {"agree": 1, "disagree": 0, "too_close_to_tell": 1}, "on_each_pair's_order": {"agree": 1, "disagree": 0}}, "r²SCAN+rVV10 against rev-vdW-DF2": {"on_each_member's_sign": {"agree": 1, "disagree": 0, "too_close_to_tell": 1}, "on_each_pair's_order": {"agree": 1, "disagree": 0}, "mean_difference": -0.025, "mean_absolute_difference_as_percent_of_the_mean_size": 33.3, "mean_absolute_difference_in_changes_between_members_as_percent_of_their_mean_size": 33.3}, "optB88-vdW against rev-vdW-DF2": {"on_each_member's_sign": {"agree": 1, "disagree": 0, "too_close_to_tell": 1}, "on_each_pair's_order": {"agree": 1, "disagree": 0}, "mean_difference": 0.115, "mean_absolute_difference_as_percent_of_the_mean_size": 109.5, "mean_absolute_difference_in_changes_between_members_as_percent_of_their_mean_size": 61.9}, "RPBE against rev-vdW-DF2": {"on_each_member's_sign": {"agree": 1, "disagree": 0, "too_close_to_tell": 1}, "on_each_pair's_order": {"agree": 1, "disagree": 0}, "mean_difference": 0.17, "mean_absolute_difference_as_percent_of_the_mean_size": 285.7, "mean_absolute_difference_in_changes_between_members_as_percent_of_their_mean_size": 285.7}}}, {"quantity": "the barrier, as the rise from the reactants to the highest of them, the top and the products, in eV", "methods_and_checks": ["Plane-wave PAW DFT. rev-vdW-DF2 made the structures and vibrations, from starts that learned potentials proposed, and r²SCAN+rVV10, optB88-vdW and RPBE are single points on those structures. optB88-vdW is close kin to rev-vdW-DF2, so their agreement shows little, and RPBE has no dispersion, so it binds large fragments too weakly. A star marks what is adsorbed. Each fragment is alone in its cell on a clean face, where a film that grows is crowded and rough. Energies are electronic, with no zero-point energy unless they say so. Against 15 barriers of small molecules on Ru, Rh, Ir and NiAl, derived from measurements (three are those of functionals that match molecular beams, one of them RPBE), the mean absolute error was 0.41 eV (46% of the mean size) in rev-vdW-DF2, 0.50 (55%) in r²SCAN+rVV10, 0.35 (39%) in optB88-vdW and 0.16 (18%) in RPBE. On average rev-vdW-DF2 put the 7 from the gas 0.56 eV (77%) too low, the 5 splittings on the surface 0.29 eV (31%) too low and the 3 recombinations 0.28 eV (22%) too high. In rev-vdW-DF2, 29 differences between them of over 0.2 eV (0.87 on average) were 58% off, and 86% had the right sign. So rev-vdW-DF2 missed our pass mark (0.2 eV and 25%, with differences under 50% off and 85% right in sign). RPBE met it. Trends between faces are barely tested. No measured case had a halogen, a precursor or a large ligand, or was on Mo or a silicide. In all 26 whole reactions that were checked against tabulated enthalpies (of metal halides, carbonyls and RuO₄), all four methods put the way from the gaseous precursor to the film too far uphill, by a mean 1.6 to 1.9 eV a molecule (47% to 57% of the mean size). Their spread doesn't show this error, and how it's shared among the steps is unknown."], "members": [{"member": "Ir(111)", "rev-vdW-DF2": 1.55, "r²SCAN+rVV10": 1.58, "optB88-vdW": 1.64, "RPBE": 2.12}, {"member": "Ir(211)", "rev-vdW-DF2": 2.18, "r²SCAN+rVV10": 2.29, "optB88-vdW": 2.28, "RPBE": 2.4}], "agreement": {"margin": 0.05, "all methods but RPBE": {"on_each_member's_sign": {"agree": 2, "disagree": 0}, "on_each_pair's_order": {"agree": 1, "disagree": 0}}, "all methods": {"on_each_member's_sign": {"agree": 2, "disagree": 0}, "on_each_pair's_order": {"agree": 1, "disagree": 0}}, "r²SCAN+rVV10 against rev-vdW-DF2": {"on_each_member's_sign": {"agree": 2, "disagree": 0}, "on_each_pair's_order": {"agree": 1, "disagree": 0}, "mean_difference": 0.07, "mean_absolute_difference_as_percent_of_the_mean_size": 3.8, "mean_absolute_difference_in_changes_between_members_as_percent_of_their_mean_size": 12.7}, "optB88-vdW against rev-vdW-DF2": {"on_each_member's_sign": {"agree": 2, "disagree": 0}, "on_each_pair's_order": {"agree": 1, "disagree": 0}, "mean_difference": 0.095, "mean_absolute_difference_as_percent_of_the_mean_size": 5.1, "mean_absolute_difference_in_changes_between_members_as_percent_of_their_mean_size": 1.6}, "RPBE against rev-vdW-DF2": {"on_each_member's_sign": {"agree": 2, "disagree": 0}, "on_each_pair's_order": {"agree": 1, "disagree": 0}, "mean_difference": 0.395, "mean_absolute_difference_as_percent_of_the_mean_size": 21.2, "mean_absolute_difference_in_changes_between_members_as_percent_of_their_mean_size": 55.6}}}]}